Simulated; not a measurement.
{"material": "amorphous SiO₂/largely crystalline HfO₂ with an oxide layer of 50% P and 50% Tc", "family": "dipole layers between amorphous silica and largely crystalline hafnia", "design": {"dopant": "P", "codopant": "Tc", "share": 50}, "added_cations_1e14_per_cm2": {"P": 3.63, "Tc": 3.63}, "method": "Learned potentials made this structure. NEP89 quenched the two films, and PET-MAD relaxed them, and then, with every mass set to 25 u, melted the middle of the stack at 5000 K, held it at 3200 K for 4.5 ps, cooled it to 1400 K in 9 ps and then to 100 K, and relaxed it. r²SCAN at 500 eV (PAW, Γ point, dipole correction) then relaxed it for up to 12 steps, towards 0.12 eV/Å. Atoms tagged 0 stayed where the potentials put them, and those tagged 2 moved as one body. The undoped stacks' and crystalline oxides' values were calculated beforehand in the DFT code, with the same PAW files. A threshold shift is the vacuum step of a blank, which is the same stack with a layer of HfO₂, less this stack's. In trials with P alone, no chain of bonds joined the silica to the hafnia in 3 of 16 cells. The shift of such a cell is that of two separate faces with the oxide between them, and not of a bonded gate stack. In trials with Tc alone, no chain of bonds joined the silica to the hafnia in 8 of 11 cells. The shift of such a cell is that of two separate faces with the oxide between them, and not of a bonded gate stack.", "check_against_measurements": "This method missed its check: for six elements, differences between mean shifts were 0.32 V off, where 0.25 was allowed and predicting no change gives 0.44. That supports a large change's direction, and not its size. The other quantities are unchecked. No measured shift was compared for P. No measured shift was compared for Tc.", "limits": "There is no silicon channel, gate metal or fixed charge, and the layer was put at the interface by hand. The potentials have no explicit long-range electrostatics. PET-MAD's energies favour large dipoles more than r²SCAN's do, so it probably exaggerates differences between layers. The slab's free faces can set its gap. The melt's height is fixed by an assumed volume for each oxide, which the added thickness mostly repeats.", "note": "This is one small glass. Its step scatters from glass to glass by 0.6 to 1.2 V, depending on the layer, so only the mean of many is a prediction. A state's shares are as the DFT code divides it among the atoms, and another division would give other shares.", "zero_of_the_shifts": "The blank only adds HfO₂ to HfO₂, which should shift nothing, yet its vacuum step lies 0.26 ± 0.05 V from that of the stack with no layer, for an unknown cause. So the zero of these shifts is unsure by about that much, and those from the blank were mostly more negative than the measured ones.", "r2SCAN": {"vacuum_step_hafnia_less_silica_eV": -1.138, "slab_gap_eV": 1.166, "highest_filled_state_shares": {"O": 0.95, "Si": 0.0, "Hf": 0.05, "P": 0.0, "Tc": 0.0}, "lowest_empty_state_shares": {"O": 0.49, "Si": 0.0, "Hf": 0.02, "P": 0.01, "Tc": 0.49}, "threshold_shift_V": 0.364, "largest_force_left_eV_per_angstrom": 0.548, "dopants": {"P": {"effective_coordination_number": 3.9, "oxygen_bond_angstrom": 1.537, "share_of_its_oxygens_on_Si": 0.0, "share_of_its_oxygens_on_Hf": 0.75}, "Tc": {"effective_coordination_number": 3.86, "oxygen_bond_angstrom": 1.721, "share_of_its_oxygens_on_Si": 0.0, "share_of_its_oxygens_on_Hf": 0.25}}, "Si_O_Si_bridges": 48, "oxygens_on_one_Si": 0, "O_O_bonds": 0}, "structure_from_the_learned_potentials": {"cell_angstrom": [10.5, 10.5, 32.0], "elements": "O O O O O O Si O O O O Si O Si O O O O O O Si Si O O O Si O O Si Si O O Si O O O Si Si O O O Si O Si O Si O O O O O Si Si Si O O Si Si O Si O Si O Si O O O Si O O O Si O O O Hf O O O Hf Hf Hf O O O Hf Hf O O O O O O O O O O O Hf O O Hf O Hf O Hf O O Hf Hf O O Hf O O Hf Hf Hf O O O O O Hf Hf Hf O O O O O O Hf O O O Hf Hf O O Hf Hf O O P O O Tc Tc O O O O O O O O O Tc O O O O O O P P O P O O O Tc O O O", "tags": "10001101011011010100010001101011110100110100101110011000110110110010001012112222121121221212222111111221211221212112211222212111121221121112221211111111111111111111111111111111", "positions_angstrom": [[0.098, 5.57, 12.782], [0.661, 9.747, 8.451], [6.392, 0.08, 6.186], [7.056, 6.276, 8.076], [9.26, 1.092, 12.052], [6.576, 4.409, 9.91], [3.548, 4.322, 8.698], [1.237, 0.307, 12.841], [1.014, 5.761, 5.828], [1.81, 9.192, 10.857], [1.805, 7.393, 15.761], [2.032, 4.522, 6.127], [4.034, 6.818, 11.945], [6.533, 9.36, 10.222], [0.21, 8.219, 6.333], [8.616, 2.088, 9.728], [8.786, 9.761, 7.176], [3.618, 5.368, 9.902], [6.623, 9.384, 8.601], [3.448, 2.837, 9.345], [7.683, 5.137, 9.007], [4.64, 8.296, 12.195], [4.848, 4.446, 7.729], [6.923, 8.059, 6.251], [3.56, 4.6, 5.475], [10.328, 6.034, 9.776], [4.979, 4.275, 11.948], [0.083, 6.417, 8.24], [1.557, 10.276, 9.701], [8.781, 2.547, 8.201], [7.387, 8.064, 10.732], [2.488, 4.707, 12.231], [1.87, 9.336, 12.475], [3.433, 9.134, 12.922], [0.452, 0.403, 6.073], [0.603, 2.914, 12.3], [10.4, 6.648, 6.63], [6.131, 1.59, 6.754], [0.645, 4.733, 10.331], [8.823, 7.544, 12.8], [1.228, 3.154, 5.678], [0.934, 4.447, 11.924], [7.602, 1.926, 7.313], [0.953, 1.858, 6.639], [0.108, 7.255, 10.791], [5.069, 4.354, 6.122], [8.763, 5.744, 10.02], [5.035, 9.092, 10.817], [7.252, 2.85, 11.862], [2.431, 1.623, 7.249], [10.278, 2.245, 7.693], [0.365, 1.352, 11.924], [8.003, 1.574, 11.137], [3.51, 1.493, 8.441], [5.62, 2.829, 5.802], [5.017, 1.381, 7.907], [7.348, 7.287, 12.179], [6.538, 4.282, 11.536], [8.871, 6.285, 6.143], [3.795, 5.293, 11.516], [0.82, 1.062, 10.381], [7.275, 6.494, 6.484], [7.137, 5.661, 12.168], [10.341, 7.149, 12.395], [2.263, 4.556, 7.739], [8.531, 4.134, 8.069], [7.051, 0.291, 10.837], [10.399, 9.663, 7.006], [6.222, 5.468, 5.73], [3.064, 0.186, 9.25], [0.905, 8.166, 13.084], [7.186, 9.444, 7.065], [5.671, 5.263, 21.525], [4.114, 10.297, 26.512], [9.694, 0.703, 15.699], [9.407, 7.181, 22.239], [9.351, 2.651, 24.511], [7.611, 7.857, 26.467], [7.617, 10.3, 26.515], [5.862, 3.898, 26.095], [5.614, 3.388, 22.346], [7.613, 1.24, 24.99], [9.377, 5.125, 21.514], [7.653, 0.078, 20.375], [4.112, 2.604, 26.462], [3.884, 5.645, 20.454], [4.117, 6.484, 24.989], [9.364, 0.12, 24.701], [1.05, 3.599, 21.15], [4.111, 5.048, 26.52], [0.723, 6.859, 22.93], [2.357, 2.644, 24.51], [0.617, 5.044, 26.525], [9.359, 7.898, 24.509], [5.866, 0.121, 24.698], [9.795, 7.326, 20.248], [5.625, 4.681, 16.047], [9.462, 7.439, 15.35], [2.412, 2.538, 22.409], [7.606, 6.64, 22.932], [7.441, 2.234, 15.757], [5.866, 9.15, 26.087], [5.86, 2.648, 24.507], [7.558, 2.169, 19.965], [7.612, 5.049, 26.524], [9.562, 3.194, 22.283], [4.336, 7.628, 20.846], [0.607, 2.602, 26.465], [9.361, 3.899, 26.099], [5.792, 7.312, 22.226], [5.865, 5.369, 24.705], [4.23, 1.673, 22.913], [7.614, 6.488, 24.995], [3.698, 9.464, 22.646], [6.152, 8.447, 18.293], [2.368, 9.146, 26.087], [0.618, 6.482, 24.992], [1.013, 8.07, 19.481], [2.61, 1.077, 21.008], [2.373, 7.893, 24.503], [7.606, 2.606, 26.467], [4.121, 7.855, 26.46], [9.365, 5.372, 24.712], [2.53, 7.89, 22.31], [4.114, 1.235, 24.987], [0.674, 0.642, 20.344], [7.606, 3.199, 22.026], [0.565, 1.722, 22.844], [8.795, 9.137, 22.066], [0.622, 7.852, 26.459], [4.006, 6.561, 22.97], [2.365, 5.366, 24.702], [9.365, 9.151, 26.092], [4.981, 3.631, 18.476], [8.786, 1.688, 18.164], [0.615, 10.293, 26.518], [8.996, 5.515, 19.498], [4.474, 0.222, 21.425], [3.622, 4.006, 21.83], [2.362, 0.118, 24.699], [0.613, 1.234, 24.992], [2.363, 3.898, 26.095], [6.242, 9.425, 21.988], [5.866, 7.897, 24.503], [3.097, 7.278, 16.784], [4.582, 10.471, 16.743], [0.113, 4.454, 18.967], [8.329, 1.077, 16.59], [0.178, 6.636, 16.15], [10.448, 6.843, 17.869], [5.196, 6.188, 18.823], [4.292, 7.809, 16.144], [2.556, 7.901, 18.071], [7.685, 0.767, 22.824], [0.431, 9.91, 18.902], [3.09, 5.707, 16.999], [4.569, 10.168, 19.427], [1.308, 9.195, 21.169], [4.35, 4.264, 17.042], [7.656, 6.458, 18.162], [3.516, 3.019, 16.297], [5.671, 2.001, 20.877], [0.141, 5.01, 15.777], [6.081, 8.009, 12.954], [9.502, 1.892, 20.749], [1.27, 3.658, 19.576], [7.653, 10.113, 21.834], [7.774, 4.008, 19.394], [6.469, 7.05, 18.921], [1.214, 2.215, 19.076], [7.336, 10.112, 16.82], [6.979, 7.218, 20.365], [5.62, 10.238, 17.997], [2.09, 6.671, 20.626], [2.599, 4.339, 19.301], [6.244, 1.324, 18.364]]}, "structure_after_r2SCAN": {"cell_angstrom": [10.5, 10.5, 32.0], "elements": "O O O O O O Si O O O O Si O Si O O O O O O Si Si O O O Si O O Si Si O O Si O O O Si Si O O O Si O Si O Si O O O O O Si Si Si O O Si Si O Si O Si O Si O O O Si O O O Si O O O Hf O O O Hf Hf Hf O O O Hf Hf O O O O O O O O O O O Hf O O Hf O Hf O Hf O O Hf Hf O O Hf O O Hf Hf Hf O O O O O Hf Hf Hf O O O O O O Hf O O O Hf Hf O O Hf Hf O O P O O Tc Tc O O O O O O O O O Tc O O O O O O P P O P O O O Tc O O O", "tags": "10001101011011010100010001101011110100110100101110011000110110110010001012112222121121221212222111111221211221212112211222212111121221121112221211111111111111111111111111111111", "positions_angstrom": [[0.13, 5.536, 12.812], [0.661, 9.747, 8.451], [6.392, 0.08, 6.186], [7.056, 6.276, 8.076], [9.267, 1.094, 12.045], [6.573, 4.417, 9.912], [3.548, 4.322, 8.698], [1.227, 0.28, 12.837], [1.014, 5.761, 5.828], [1.806, 9.175, 10.854], [2.443, 6.012, 15.878], [2.032, 4.522, 6.127], [4.047, 6.817, 11.943], [6.563, 9.364, 10.225], [0.21, 8.219, 6.333], [8.623, 2.094, 9.73], [8.786, 9.761, 7.176], [3.626, 5.369, 9.902], [6.623, 9.384, 8.601], [3.448, 2.837, 9.345], [7.683, 5.137, 9.007], [4.661, 8.289, 12.189], [4.848, 4.446, 7.729], [6.923, 8.059, 6.251], [3.56, 4.6, 5.475], [10.325, 6.04, 9.782], [4.997, 4.282, 11.96], [0.083, 6.417, 8.24], [1.562, 10.266, 9.699], [8.781, 2.547, 8.201], [7.455, 8.106, 10.776], [2.504, 4.698, 12.225], [1.881, 9.315, 12.473], [3.451, 9.132, 12.908], [0.452, 0.403, 6.073], [0.627, 2.897, 12.291], [10.4, 6.648, 6.63], [6.131, 1.59, 6.754], [0.645, 4.736, 10.332], [8.848, 7.514, 12.888], [1.228, 3.154, 5.678], [0.952, 4.431, 11.914], [7.602, 1.926, 7.313], [0.953, 1.858, 6.639], [0.091, 7.238, 10.832], [5.069, 4.354, 6.122], [8.761, 5.746, 10.019], [5.066, 9.068, 10.807], [7.272, 2.863, 11.864], [2.431, 1.623, 7.249], [10.278, 2.245, 7.693], [0.372, 1.338, 11.916], [8.009, 1.582, 11.136], [3.51, 1.493, 8.441], [5.62, 2.829, 5.802], [5.017, 1.381, 7.907], [7.382, 7.3, 12.209], [6.553, 4.295, 11.537], [8.871, 6.285, 6.143], [3.811, 5.293, 11.514], [0.828, 1.051, 10.378], [7.275, 6.494, 6.484], [7.153, 5.678, 12.161], [10.361, 7.119, 12.444], [2.263, 4.556, 7.739], [8.531, 4.134, 8.069], [7.05, 0.306, 10.835], [10.399, 9.663, 7.006], [6.222, 5.468, 5.73], [3.064, 0.186, 9.25], [0.95, 8.13, 13.107], [7.186, 9.444, 7.065], [6.7, 4.002, 21.832], [5.143, 9.069, 26.785], [11.126, -1.135, 16.416], [10.434, 5.923, 22.507], [10.38, 1.423, 24.783], [8.64, 6.629, 26.739], [8.646, 9.072, 26.788], [6.891, 2.67, 26.367], [6.648, 2.15, 22.637], [8.642, 0.012, 25.262], [10.37, 3.883, 21.767], [8.668, -1.211, 20.617], [5.141, 1.376, 26.734], [4.879, 4.396, 20.763], [5.146, 5.256, 25.261], [10.393, -1.108, 24.974], [2.068, 2.377, 21.434], [5.14, 3.82, 26.793], [1.749, 5.61, 23.196], [3.386, 1.416, 24.782], [1.646, 3.816, 26.797], [10.388, 6.67, 24.782], [6.895, -1.107, 24.97], [10.811, 6.075, 20.502], [6.589, 3.831, 15.655], [10.156, 6.69, 15.581], [3.444, 1.295, 22.682], [8.64, 5.414, 23.206], [8.936, 0.369, 15.893], [6.895, 7.922, 26.36], [6.888, 1.42, 24.779], [8.6, 0.899, 20.275], [8.641, 3.821, 26.797], [10.596, 1.958, 22.566], [5.4, 6.386, 21.087], [1.636, 1.374, 26.738], [10.39, 2.671, 26.372], [6.822, 6.047, 22.487], [6.894, 4.141, 24.977], [5.264, 0.431, 23.18], [8.643, 5.26, 25.267], [4.712, 8.242, 22.899], [6.931, 7.009, 18.548], [3.396, 7.918, 26.36], [1.646, 5.254, 25.265], [1.994, 6.822, 19.74], [3.649, -0.156, 21.262], [3.402, 6.665, 24.775], [8.635, 1.378, 26.74], [5.15, 6.627, 26.733], [10.394, 4.144, 24.985], [3.535, 6.674, 22.585], [5.142, 0.007, 25.26], [1.714, -0.584, 20.601], [8.641, 1.944, 22.304], [1.601, 0.49, 23.119], [9.816, 7.879, 22.322], [1.651, 6.624, 26.732], [5.014, 5.337, 23.219], [3.394, 4.138, 24.975], [10.394, 7.923, 26.365], [5.74, 2.149, 17.664], [9.964, 0.383, 18.494], [1.644, 9.065, 26.79], [9.979, 4.264, 19.755], [5.504, -1.005, 21.7], [4.649, 2.762, 22.138], [3.391, -1.11, 24.971], [1.642, 0.006, 25.264], [3.392, 2.67, 26.367], [7.266, 8.157, 22.241], [6.895, 6.669, 24.775], [3.813, 5.972, 16.811], [5.874, 9.027, 16.989], [1.202, 3.336, 19.256], [9.696, -0.563, 17.062], [0.708, 5.603, 16.284], [11.194, 5.74, 18.015], [6.206, 4.719, 19.151], [4.888, 6.651, 16.11], [3.342, 6.44, 18.179], [8.699, -0.493, 23.069], [1.467, 8.682, 19.164], [3.993, 4.398, 16.931], [5.642, 8.941, 19.69], [2.315, 7.964, 21.428], [5.254, 3.088, 16.363], [8.607, 5.136, 18.382], [4.5, 2.098, 15.231], [6.692, 0.79, 21.122], [0.303, 4.045, 15.831], [6.096, 8.012, 12.96], [10.534, 0.627, 21.063], [2.314, 2.463, 19.859], [8.671, 8.845, 22.09], [8.839, 2.7, 19.622], [7.42, 5.661, 19.187], [2.206, 1.03, 19.349], [8.633, 8.562, 17.54], [8.015, 5.876, 20.595], [6.791, 8.906, 18.348], [3.115, 5.475, 20.882], [3.675, 3.084, 19.604], [7.385, 0.032, 18.604]]}, "run_times": ["melt and quench of 2 cells with the learned potential PET-MAD, 64 runs (176 atoms): 3,109 to 8,227 s each on 4 vCPUs (AMD EPYC, Intel Xeon).", "r²SCAN relaxation, 126 runs (176 atoms): 161 to 2,006 s each on 16 vCPUs (AMD EPYC, Intel Xeon).", "HSE06 single point, 3 runs (176 atoms): 823 to 1,023 s each on 16 vCPUs (AMD EPYC)."]}